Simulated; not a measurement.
{"fragment": "H", "formula": "H", "face": "TiSi(210)", "about": "Part of a network of reactions for the thermal atomic layer deposition of TiSi on itself. The slab was cut from the crystal at rev-vdW-DF2's lattice (a = 6.520, b = 3.632, c = 4.994 Å), and is 8.2 Å thick, with its lowest 56% of atoms held and Si outermost. In rev-vdW-DF2 it had the lowest surface energy of 38 endings of 9 low-index faces that aren't polar, each in its smallest cell, at chemical potentials midway between those of the film's equilibria with its two neighbouring solids. In rev-vdW-DF2's tests of this slab with Cl, CO and an adatom, a finer k-mesh than the energies' moved an energy of adsorption by up to 0.005 eV (0.3%), a wider cell (where the site was the same) by 0.006 eV (0.4%), and more held layers by 0.03 eV (1.6%), where the percentages are of those energies' mean size.", "method": "Plane-wave PAW DFT. rev-vdW-DF2 made the structures and vibrations, from starts that learned potentials proposed, and r²SCAN+rVV10, optB88-vdW and RPBE are single points on those structures. optB88-vdW is close kin to rev-vdW-DF2, so their agreement shows little, and RPBE has no dispersion, so it binds large fragments too weakly. A star marks what is adsorbed. Each fragment is alone in its cell on a clean face, where a film that grows is crowded and rough. Energies are electronic, with no zero-point energy unless they say so. The slab is Ti32Si32, with its lowest 36 atoms held, in a cell of 0.97 nm² by 22.5 Å, with a dipole correction. Its k-mesh is 2×2 shifted for structures and 3×3 shifted for energies, which are extrapolated from a Gaussian smearing of 0.2 eV. Each energy had a search for lower electronic states. rev-vdW-DF2's also tested for a magnet, and the other methods have spin only where it found one. Free molecules and solids were relaxed in rev-vdW-DF2 too, in cells and meshes of their own, and each method has one cutoff for them and the slab. Atoms count as bonded within 1.22 times the sum of their covalent radii plus 0.1 Å, and hollows of different stacking aren't told apart. Wavenumbers are with the slab held still, so by the reduced mass the stretch of a bond to one of its atoms is too low, by up to about half where that atom is much the lighter.", "search": "The learned potential PET-MAD relaxed 32 starts, which were made by docking it at random sites. Another learned potential relaxed 48 more starts. DFT relaxed 5 of the proposed structures.", "known_errors": ["Against 9 binding energies of H, O and small molecules on Ru, Rh and Ir, derived from measurements, the mean absolute error was 0.33 eV (29% of the mean size) in rev-vdW-DF2, 0.49 (43%) in r²SCAN+rVV10, 0.33 (29%) in optB88-vdW and 0.29 (25%) in RPBE. In rev-vdW-DF2, all of them were too strong. RPBE's error is mostly that of NH₃ and two alkanes, which it binds too weakly or not at all. In rev-vdW-DF2, 7 differences between them of over 0.2 eV (0.61 on average) were 25% off, and 100% had the right sign. So rev-vdW-DF2 missed our pass mark (0.2 eV and 25%, with differences under 50% off and 85% right in sign). Trends between faces are barely tested. No measured case had a halogen, a precursor or a large ligand, or was on Mo or a compound.", "A random 75 early fragments were searched again, about three times as hard and from another seed. In rev-vdW-DF2 that found a state over 0.1 eV lower (3% of a mean formation energy) in 6 of them, by at most 0.8 eV. The larger ones among them had had about 50 to 65 starts on PET-MAD, where later ones have 112."], "formation_energy_eV": {"reaction": "0.5 H2(g) → H*", "rev-vdW-DF2": -0.24, "r²SCAN+rVV10": -0.28, "optB88-vdW": -0.21, "RPBE": -0.08, "range": "0.20 eV, 99% of their mean size (0.07 eV without RPBE)", "signs": "agree"}, "in_rev-vdW-DF2": {"bonded": "H to 1 Si and 2 Ti", "bonds_to_the_slab_Å": {"H1–Si(s)": [1.77], "H1–Ti(s)": [1.94, 1.97]}, "bader_charge_e": -0.61, "work_function_eV": {"clean": 4.59, "with_it": 4.51}, "d_band_centre_of_the_bonded_atoms_when_clean_eV": 1.05, "largest_move_of_a_slab_atom_Å": 0.14, "wavenumbers_cm-1": "666 920 1201", "poses_and_their_eV_above_it_on_the_structures_mesh": [["H to 1 Si and 2 Ti", 0.0], ["H to 1 Si and 2 Ti", 0.04], ["H to 2 Ti", 0.05], ["H to 4 Ti", 0.09], ["H to 1 Si and 1 Ti", 0.26]], "structure_Å": "H1 0.00 0.00 0.45; Ti(s) 1.09 -1.03 -0.83; Ti(s) -1.72 0.26 -0.40; Si(s) 0.41 1.66 -0.04"}, "run_times": ["a search for a fragment's poses with the learned potential PET-MAD (65 atoms): 45 s on 16 vCPUs (Intel Xeon).", "relaxations with a learned potential, and not DFT (65 atoms): 5 s on one shared H100.", "rev-vdW-DF2 relaxation of a slab, 6 runs (64 to 65 atoms): 32 to 142 s each on 16 vCPUs (AMD EPYC, Intel Xeon).", "rev-vdW-DF2 single point on a slab, with a search for lower electronic states, 4 runs (64 to 65 atoms): 15 to 281 s each on 16 vCPUs (AMD EPYC, Intel Xeon).", "r²SCAN+rVV10 single point on a slab, with a search for lower electronic states, 2 runs (64 to 65 atoms): 273 to 338 s each on 16 vCPUs (Intel Xeon).", "optB88-vdW single point on a slab, with a search for lower electronic states, 2 runs (64 to 65 atoms): 37 to 55 s each on 16 vCPUs (Intel Xeon).", "RPBE single point on a slab, with a search for lower electronic states, 2 runs (64 to 65 atoms): 24 to 58 s each on 16 vCPUs (AMD EPYC, Intel Xeon).", "rev-vdW-DF2 force constants of an adsorbate by finite differences in the DFT code (65 atoms): 66 s on 16 vCPUs (AMD EPYC)."]}